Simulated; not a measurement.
{"formula": "Fe3IrPd12", "space_group": "P4/mmm", "property": "Bader charges", "method": {"name": "r²SCAN, with Bader's analysis of the density", "program": "our DFT code", "known_error": "In our tests on over 100 crystals, our DFT code's and VASP's mean charges of an element differed by 0.01 e in the median, and by about 0.3 e at most, in perchlorates, where our DFT code's match a calculation with all the electrons."}, "notes": ["Sites are numbered by element in the order of the structure's list, and are given only where an element's atoms differ by 0.05 e or more.", "A Bader charge is not an oxidation state: in a salt it's usually smaller, and in an alloy it also counts how the atoms share the space.", "Our own script averages the atoms' charges, and gives any maximum of the density on a bond between two like atoms of a non-metal or metalloid to those atoms.", "Electrons between the atoms, as in an electride, count as an atom's unless the density has a maximum there.", "The values leave out spin–orbit coupling.", "The remaining notes are on the crystal's structure and ground state.", "r²SCAN puts the magnetic metals Cr, Fe and Co too low in energy beside many of their compounds, so one that has been made can seem unstable, most of all where that element is among its competing phases.", "The magnetic orders were compared without spin–orbit coupling, which is strong on Ir, and can change which is lowest.", "r²SCAN can give a metal moments that are too large, or that the real one lacks, and can choose the wrong order."], "structure": {"cell": {"a": 3.865, "c": 15.543}, "sites": [["Fe", "1a", 0, 0, 0], ["Fe", "2g", 0, 0, 0.2476], ["Pd", "1c", 0.5, 0.5, 0], ["Pd", "1d", 0.5, 0.5, 0.5], ["Pd", "2h", 0.5, 0.5, 0.2485], ["Pd", "4i", 0, 0.5, 0.1242], ["Pd", "4i", 0, 0.5, 0.3721], ["Ir", "1b", 0, 0, 0.5]], "relaxed_in": "r²SCAN", "starting_structure": "a guess, made by putting other elements into a known structure and scaling its cell"}, "values": {"mean_charges_e": {"Fe": 0.84, "Ir": -0.08, "Pd": -0.2}, "charges_of_unlike_sites_e": {"Pd1": -0.28, "Pd2": 0.0, "Pd3": -0.27, "Pd4": -0.28, "Pd5": -0.13}, "mean_basin_volumes_Å3": {"Fe": 10.8, "Pd": 15.3, "Ir": 16.6}}, "ground_state": {"method": "r²SCAN", "program": "our DFT code", "energy_above_hull_meV_per_atom": 70, "magnetic_order": "ferromagnetic"}, "run_times": {"this_property": ["Our DFT code, r²SCAN single point with Bader charges (16 atoms, 1,152 k-points, spin-polarised): 3.1 min on 16 vCPUs (Intel Xeon)."]}}